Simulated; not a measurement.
{"formula": "NaAgRuF6", "space_group": "P-31c", "property": "electric field gradients and quadrupole couplings", "method": {"name": "r²SCAN", "program": "dft", "known_error": "In our tests on 74 crystals, none a known magnet or with a U, 83 quadrupole couplings lay typically 10% from the measured ones, but small ones can be far off, and in four salts with nearly degenerate d orbitals Fe's Mössbauer splittings were mostly 1.6 to 3 times too large."}, "notes": ["The gradients are for atoms at rest. Vzz is the tensor's principal value of largest size. A coupling is the size of eQVzz/h, for the isotope's tabulated quadrupole moment Q (Stone, IAEA, INDC(NDS)-0833, 2021).", "The remaining notes are on the crystal's structure and ground state.", "r²SCAN can choose the wrong magnetic order, or give one to a crystal that really has none."], "caution": "The crystal's structure or ground state is in some doubt; see the notes after the results.", "structure": {"cell": {"a": 5.648, "c": 9.503}, "sites": [["Na", "2c", "1/3", "2/3", 0.25], ["Ag", "2b", 0, 0, 0], ["Ru", "2d", "2/3", "1/3", 0.25], ["F", "12i", 0.0473, 0.3865, 0.6358]], "relaxed_in": "r²SCAN", "starting_structure": "a calculated one from the Alexandria database"}, "values": {"sites": {"Na": {"Vzz_1e21_V_per_m2": 0.57, "asymmetry": 0.01, "Vzz_axis": "at 66° to its shortest bond (to F)", "isotope": "23Na", "quadrupole_coupling_size_MHz": 1.43, "highest_NQR_line_MHz": 0.713}, "Ag": {"Vzz_1e21_V_per_m2": -2.52, "asymmetry": 0.64}, "Ru": {"Vzz_1e21_V_per_m2": 24.6, "asymmetry": 0.11, "isotope": "101Ru", "quadrupole_coupling_size_MHz": 273, "highest_NQR_line_MHz": 81.8}, "F": {"Vzz_1e21_V_per_m2": 13.9, "asymmetry": 0.25}}}, "ground_state": {"method": "r²SCAN", "program": "dft", "energy_above_hull_meV_per_atom": 16, "magnetic_order": "ferromagnetic", "kind_of_order_is_decided_in_this_method": false}, "notes_on_the_results": {"notes": ["The gradients are those of the magnetic state, whose order, uneven filling of the orbitals or slight distortion can give a site a gradient or an asymmetry that the structure's symmetry forbids. Where it makes a site's atoms differ, the largest is given. Vzz runs from +13.1 to +13.9 at F. An NQR line leaves out the hyperfine field of that order, which would split it.", "The remaining notes are on the crystal's structure and ground state.", "The magnetic order is undecided, since the lowest states are too close to rank with confidence.", "The gap depends on the order: in r²SCAN and on the same k-points, another state, with opposed spins and no net moment, has a gap that is 0.11 eV wider.", "A distortion to a lower symmetry strains the crystal by up to 0.9% and shifts atoms by up to 0.05 Å, which is averaged out in the structure that is given.", "Without a U, the gap in r²SCAN of a compound with moments on an open d shell can be several times too narrow.", "The ground state leaves out spin–orbit coupling, which is strong on Ru, and can change or remove the moments, and with them the order and any gap."]}, "run_times": {"this_property": ["r²SCAN single point with electric field gradients (18 atoms, 144 k-points, spin-polarised): 25 s on 16 vCPUs (Intel Xeon)."]}}